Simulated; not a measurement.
{"property": "adsorption energy", "adsorbate": "Cr(CO)6", "adsorbate_name": "hexacarbonylchromium", "adsorbate_formula": "C6CrO6", "surface": "bare NiSi(010), in the setting Pnma, whose b is the shortest axis", "series": ["Adsorption of the metal carbonyls on bare NiSi(010), in the setting Pnma, whose b is the shortest axis, changing the metal", "Adsorption of Cr(CO)6 on bare silicides and aluminides, changing the compound"], "definition": "The energy of the slab with one adsorbate, less those of the relaxed clean slab and the free adsorbate, so that a negative one means binding. It has no zero-point, thermal or spin–orbit term.", "method": "Plane-wave PAW DFT, with a dipole correction and Gaussian smearing of 0.2 eV, extrapolated to none. r²SCAN+rVV10 relaxed the slabs at a cutoff of 570 eV with a shifted 2×2 mesh, and their energies are single points with a shifted 3×3 mesh. rev-vdW-DF2 and vdW-DF2 each relaxed the lowest structure and its references again, with no search of its own (so a looser form may be lower in it) and with the slab scaled to its own lattice, at 510 eV (570 for vdW-DF2). The free adsorbate is in a box, at Γ with 0.01 eV of smearing, relaxed from a conformer that the learned potential OrbMol chose. The DFT code's cutoffs are the middle of a smooth edge, and its single points have its search for lower electronic states. The slab's runs have no spin, and that with the adsorbate was tested for a magnetic state.", "slab": "The slab was cut from the bulk crystal, with 5 atomic layers. The lowest 2 are held at the bulk's places. Its cell has 40 Ni and 40 Si, and one adsorbate on one side, which is 0.89 per nm².", "search": "The learned potential PET-MAD with D3 and another learned potential proposed poses from 240 starts and 64 further moves. DFT took a few steps in 14 trials, and went on to relax 6. The search was for the whole molecule, and didn't look for its reactions, whose products may lie much lower. Whichever whole structure was lowest was relaxed further, with a tolerance of 0.005 eV/Å. DFT also started from the structure that was found for Mo(CO)6 on the same slab, with its metal replaced. Starts were put in contact, so a barrier may lie between the gas and a structure here.", "known_errors": "This sort of face wasn't checked against measurements. On others r²SCAN+rVV10 mostly bound small adsorbates too strongly, with mean errors of 23% for atoms, radicals and CO on bare metals, 31% for other molecules there and 41% on bare conducting compounds. Against the RPA on its own structures, on Cu, Ru, Mo and TiN, r²SCAN+rVV10 bound molecules more strongly by 0.42 eV on average (44%, in 38 cases), and atoms and radicals by 0.45 eV (12%, in 17). rev-vdW-DF2 did so by 21% and 13%. In 70 random cases, two searches that were at least as thorough as this one differed by over 0.05 eV in five (by up to 1.2 eV, or about 50%), and in a sixth only one of them found a minimum with the molecule whole. So a lower structure is missed in a few per cent or more. In 25 cases, 1.3 to 2 times the area moved the energy by 0.02 eV on average (1%), and 0.19 at most. On ten metallic faces two more held layers moved CO's and O's energies by 0.06 eV on average (2%), and by 0.13 at most.", "notes": ["This five-layer slab takes a (1×2) distortion of up to 0.5 Å, which is calculated and not a measured one, and an adsorbate can change it.", "The energies here count from a higher, metastable form."], "adsorption_energy_eV": {"r²SCAN+rVV10": -1.47, "rev-vdW-DF2": -1.21, "vdW-DF2": -0.22}, "agreement": "The 3 functionals agree on the sign. They span 1.25 eV, or 85% of r²SCAN+rVV10's value.", "lower_product_from_another_start": {"about": "So in r²SCAN+rVV10 the whole adsorbate is at best metastable. The barrier to this wasn't calculated and may be high, and other products may lie lower.", "binding": "It is split into C5CrO5 (bonded to the surface's Ni and Si) and CO (bonded to the surface's Ni). Within the adsorbate 1 Cr–C bond opened.", "energy_from_the_same_zero_eV": {"r²SCAN+rVV10": -1.97, "rev-vdW-DF2": null, "vdW-DF2": -0.3}, "why_null": {"rev-vdW-DF2": "In that functional the slab distorted far from the adsorbate, so its energy isn't that of binding alone."}}, "in_r²SCAN+rVV10": {"geometry": {"about": "A bond here is a distance within 0.4 Å of the sum of two covalent radii, or 0.3 Å with H.", "binding": "1 of its C is bonded to 1 Ni of the surface; 2 of its O are each bonded to 1 Si of the surface; 1 of its C is bonded to 1 Ni and 1 Si of the surface; its Cr is bonded to 1 Ni of the surface. Within the slab 4 Ni–Si bonds opened.", "bonds_to_the_surface": {"adsorbate C (which had bonds to 1 Cr and 1 O) to surface Ni": {"ang": [1.84, 2.01], "bond_index_ICOBI": [0.56, 0.36]}, "adsorbate O (which had bonds to 1 C) to surface Si": {"ang": [1.72, 1.82], "bond_index_ICOBI": [0.66, 0.51]}, "adsorbate C (which had bonds to 1 Cr and 1 O) to surface Si": {"ang": [1.82], "bond_index_ICOBI": [1.03]}, "adsorbate Cr (which had bonds to 6 C) to surface Ni": {"ang": [2.69], "bond_index_ICOBI": [0.12]}}, "height_of_its_lowest_C_over_the_outermost_Ni_and_Si_ang": 1.26, "its_most_changed_bonds_free_and_adsorbed_ang": {"Cr–C": [[1.895, 2.188], [1.895, 1.982], [1.895, 1.857], [1.895, 1.883]], "C–O": [[1.142, 1.356], [1.142, 1.265], [1.142, 1.149], [1.142, 1.145]]}, "largest_move_in_the_slab_but_for_H_ang": {"Ni": 0.59}, "shortest_distance_to_its_periodic_images_ang": 5.62}, "parts_of_the_energy_eV": {"straining_the_slab": 0.67, "straining_the_adsorbate": 3.82, "between_its_periodic_images_without_the_slab": -0.01, "joining_the_two_in_those_shapes": -5.95}, "rVV10's_term_within_the_whole_eV": -0.79, "bader_charges_e": {"net_on_the_adsorbate's_atoms": -2.47, "at_its_closest_bonds_before_and_after": {"adsorbate C (which had bonds to 1 Cr and 1 O)": [0.97, 0.43], "adsorbate O (which had bonds to 1 C)": [-1.18, -1.38], "surface Si": [0.3, 1.05], "adsorbate Cr (which had bonds to 6 C)": [1.27, 1.27]}}, "dipole_of_the_free_adsorbate_debye": 0.0, "work_function_clean_and_covered_eV": [4.81, 5.09], "d_band_centre_of_the_clean_site_from_the_fermi_level_eV": {"Ni": -1.97}, "other_relaxed_structures": [{"binding": "1 of its O is bonded to 1 Si of the surface; 1 of its C is bonded to 1 Ni and 1 Si of the surface.", "closest_bonds": ["adsorbate O (which had bonds to 1 C) to surface Si, 1.68 Å", "adsorbate C (which had bonds to 1 Cr and 1 O) to surface Si, 1.88 Å"], "energy_from_the_same_zero_eV": -1.05}], "structure": {"about": "In Å, from the slab's nearest atom, with z along the outward normal.", "cell_ang": [[10.179, 0.0, 0.0], [0.0, 11.095, 0.0], [0.0, 0.0, 28.0]], "adsorbate": ["Cr 2.15 3.59 2.36", "C 1.55 2.30 3.59", "O 1.19 1.50 4.33", "C 1.33 1.97 1.14", "O 0.46 0.95 1.36", "C 3.83 2.70 2.35", "O 4.83 2.17 2.53", "C 0.48 4.41 2.76", "O -0.47 4.90 3.16", "C 2.90 4.61 3.72", "O 3.35 5.25 4.55", "C 2.59 5.24 1.35", "O 2.42 6.49 1.41"], "nearest_atoms_of_the_slab": ["Si 0.00 0.00 0.00", "Si 2.50 7.51 -0.09", "Si 2.59 2.01 -0.17", "Ni 3.39 4.20 0.05", "Ni 0.86 3.56 0.01", "Ni 0.95 1.37 -1.77", "Si 5.25 5.59 -0.11", "Si -0.15 5.65 -0.20", "Si 1.83 4.69 -1.69", "Ni 5.95 3.46 -0.17", "Ni 3.52 6.18 -1.70", "Ni 0.79 8.96 -0.26", "Ni 0.97 6.87 -1.72", "Si -2.54 2.02 -0.06", "Si 5.13 -0.12 -0.13", "Si -0.67 2.90 -1.62", "Ni -1.56 0.70 -1.61", "Ni -1.69 -1.52 -0.18", "Ni 3.37 9.60 -0.24", "Ni -1.78 4.17 -0.17", "Si 1.80 -0.78 -1.66", "Ni 3.52 0.66 -1.70"]}}, "as_the_other_functionals_relaxed_it": {"rev-vdW-DF2": {"lattice_longer_by_percent": 0.9, "binding": "1 of its C is bonded to 1 Ni of the surface; 1 of its C is bonded to 1 Ni and 1 Si of the surface; 2 of its O are each bonded to 1 Si of the surface; its Cr is bonded to 1 Ni of the surface.", "bond_from_its_C_to_Ni_ang": 1.86, "clean_slab's_largest_move_from_r²SCAN+rVV10's_scaled_one_ang": 0.5}, "vdW-DF2": {"lattice_longer_by_percent": 4.0, "binding": "1 of its O is bonded to 1 Si of the surface; 1 of its C is bonded to 1 Si of the surface.", "bond_from_its_O_to_Si_ang": 1.76, "clean_slab's_largest_move_from_r²SCAN+rVV10's_scaled_one_ang": 0.5}}, "orbital_levels_from_the_vacuum_eV": {"about": "An empty level within 1.2 eV of the vacuum is left out.", "r²SCAN+rVV10": {"free_adsorbate": {"highest_filled": -6.6, "lowest_empty": -2.26}}}, "runs_below": "They are those on the slab with its adsorbate, and any that ran out of memory. The references' had like inputs, and are left out with their warnings. The first steps were stopped after six on purpose, which the DFT code can call a failure.", "run_times": ["relaxations with a learned potential, and not DFT (93 atoms): 52 s on one shared H100.", "search for poses with the learned potential PET-MAD-S 1.6.0 and D3 (93 atoms): 1,101 s on 16 vCPUs (Intel Xeon).", "r²SCAN+rVV10 first steps from several poses in the DFT code, 4 runs (93 atoms): 374 to 775 s each on 8 vCPUs (AMD EPYC).", "r²SCAN+rVV10 relaxation, 7 runs (93 atoms): 412 to 2,608 s each on 8 vCPUs (AMD EPYC, AMD EPYC 9755, Intel Xeon).", "r²SCAN+rVV10 single point (93 atoms): 1,210 s on 16 vCPUs (Intel Xeon 6975P-C).", "r²SCAN+rVV10 single point, 2 runs (93 atoms): 533 to 599 s each on 8 vCPUs (AMD EPYC 9755, Intel Xeon).", "rev-vdW-DF2 relaxation, 2 runs (93 atoms): 633 to 816 s each on 8 vCPUs (AMD EPYC 9755, Intel Xeon).", "rev-vdW-DF2 single point, 2 runs (93 atoms): 151 to 155 s each on 8 vCPUs (AMD EPYC 9755, Intel Xeon).", "vdW-DF2 relaxation, 2 runs (93 atoms): 1,443 to 1,663 s each on 8 vCPUs (AMD EPYC 9755, Intel Xeon).", "vdW-DF2 single point, 2 runs (93 atoms): 123 to 275 s each on 8 vCPUs (AMD EPYC, AMD EPYC 9755)."]}